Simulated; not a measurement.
{"formula": "BaGe2F6", "space_group": "C2/c", "property": "infrared spectrum", "method": {"name": "r²SCAN, from the harmonic vibrations at Γ and the Born charges", "program": "dft", "known_error": "In our tests of r²SCAN on 200 measured infrared and Raman lines of 41 crystals, half of the frequencies were within 1.6% and nine in ten within 7%, soft ones worst, but no intensity was compared with a measurement."}, "notes": ["By symmetry, the optical modes are 13Ag + 14Bg, seen in Raman spectra alone; and 12Au + 12Bu, seen in infrared spectra alone.", "Only a few kinds of bond are examined in naming a mode's motion, so it may also stretch others.", "The lines are at their harmonic, transverse frequencies. Stability away from Γ wasn't calculated. Intensities are areas, averaged over directions and for a mole of the formula as it's written. A relative one has the largest as 100, and is null where symmetry forbids the line. Brackets give the direction of the field that is absorbed. Only the main shares of the kinetic energy are given.", "The remaining notes are on the crystal's structure and ground state.", "The gap of a halide in r²SCAN is typically 25 to 35% too narrow, by our tests."], "structure": {"cell": {"a": 11.579, "b": 8.097, "c": 8.505, "beta": 126.75}, "sites": [["Ba", "4e", 0, 0.1492, 0.25], ["Ge", "8f", 0.1665, 0.3982, 0.7481], ["F", "8f", 0.1075, 0.3884, 0.1582], ["F", "8f", 0.141, 0.031, 0.0837], ["F", "8f", 0.1976, 0.3661, 0.5592]], "relaxed_in": "r²SCAN", "starting_structure": "a calculated one from the Alexandria database"}, "values": {"infrared_active_lines": 24, "strongest_line_cm-1": 408, "its_intensity_km_per_mol": 570, "total_intensity_km_per_mol": 2301, "highest_polar_longitudinal_frequency_cm-1": 580, "lines": [{"frequency_cm-1": 42, "symmetry": "Ag", "relative_intensity": null, "raman_active": true, "kinetic_energy": "Ge 49%, F 44%", "motion": "shifts GeF₃ groups"}, {"frequency_cm-1": 52, "symmetry": "Bu (⊥ b)", "relative_intensity": 3, "raman_active": false, "kinetic_energy": "Ge 55%, F 36%"}, {"frequency_cm-1": 54, "symmetry": "Bg", "relative_intensity": null, "raman_active": true, "kinetic_energy": "Ge 49%, Ba 34%, F 16%"}, {"frequency_cm-1": 65, "symmetry": "Au (∥ b)", "relative_intensity": 2, "raman_active": false, "kinetic_energy": "Ge 48%, F 32%, Ba 20%", "motion": "shifts GeF₃ groups"}, {"frequency_cm-1": 72, "symmetry": "Bg", "relative_intensity": null, "raman_active": true, "kinetic_energy": "Ba 53%, Ge 37%"}, {"frequency_cm-1": 78, "symmetry": "Bg", "relative_intensity": null, "raman_active": true, "kinetic_energy": "Ge 46%, F 45%", "motion": "shifts GeF₃ groups"}, {"frequency_cm-1": 81, "symmetry": "Ag", "relative_intensity": null, "raman_active": true, "kinetic_energy": "Ba 57%, Ge 27%, F 16%"}, {"frequency_cm-1": 83, "symmetry": "Au (∥ b)", "relative_intensity": 0, "raman_active": false, "kinetic_energy": "F 57%, Ge 39%", "motion": "turns GeF₃ groups"}, {"frequency_cm-1": 86, "symmetry": "Au (∥ b)", "relative_intensity": 0, "raman_active": false, "kinetic_energy": "F 59%, Ge 41%", "motion": "shifts GeF₃ groups"}, {"frequency_cm-1": 87, "symmetry": "Bu (⊥ b)", "relative_intensity": 9, "raman_active": false, "kinetic_energy": "F 77%", "motion": "turns GeF₃ groups"}, {"frequency_cm-1": 93, "symmetry": "Ag", "relative_intensity": null, "raman_active": true, "kinetic_energy": "Ge 61%, F 32%", "motion": "shifts GeF₃ groups"}, {"frequency_cm-1": 93, "symmetry": "Bg", "relative_intensity": null, "raman_active": true, "kinetic_energy": "F 63%, Ba 30%", "motion": "turns GeF₃ groups"}, {"frequency_cm-1": 104, "symmetry": "Bu (⊥ b)", "relative_intensity": 11, "raman_active": false, "kinetic_energy": "Ba 49%, Ge 26%, F 25%"}, {"frequency_cm-1": 110, "symmetry": "Bg", "relative_intensity": null, "raman_active": true, "kinetic_energy": "F 76%", "motion": "turns GeF₃ groups"}, {"frequency_cm-1": 112, "symmetry": "Ag", "relative_intensity": null, "raman_active": true, "kinetic_energy": "F 58%, Ge 31%", "motion": "shifts GeF₃ groups"}, {"frequency_cm-1": 113, "symmetry": "Bu (⊥ b)", "relative_intensity": 6, "raman_active": false, "kinetic_energy": "F 38%, Ba 32%, Ge 30%"}, {"frequency_cm-1": 113, "symmetry": "Au (∥ b)", "relative_intensity": 0, "raman_active": false, "kinetic_energy": "F 70%, Ge 28%", "motion": "turns GeF₃ groups"}, {"frequency_cm-1": 118, "symmetry": "Ag", "relative_intensity": null, "raman_active": true, "kinetic_energy": "F 68%, Ge 24%", "motion": "turns GeF₃ groups"}, {"frequency_cm-1": 127, "symmetry": "Bg", "relative_intensity": null, "raman_active": true, "kinetic_energy": "F 49%, Ge 31%, Ba 20%"}, {"frequency_cm-1": 131, "symmetry": "Ag", "relative_intensity": null, "raman_active": true, "kinetic_energy": "F 90%", "motion": "turns GeF₃ groups"}, {"frequency_cm-1": 137, "symmetry": "Au (∥ b)", "relative_intensity": 10, "raman_active": false, "kinetic_energy": "F 64%, Ba 28%"}, {"frequency_cm-1": 137, "symmetry": "Bg", "relative_intensity": null, "raman_active": true, "kinetic_energy": "F 50%, Ba 34%, Ge 17%"}, {"frequency_cm-1": 141, "symmetry": "Bu (⊥ b)", "relative_intensity": 7, "raman_active": false, "kinetic_energy": "F 75%, Ba 20%"}, {"frequency_cm-1": 153, "symmetry": "Au (∥ b)", "relative_intensity": 10, "raman_active": false, "kinetic_energy": "F 85%", "motion": "turns GeF₃ groups"}, {"frequency_cm-1": 168, "symmetry": "Ag", "relative_intensity": null, "raman_active": true, "kinetic_energy": "F 88%", "motion": "turns GeF₃ groups"}, {"frequency_cm-1": 171, "symmetry": "Bg", "relative_intensity": null, "raman_active": true, "kinetic_energy": "F 82%", "motion": "turns GeF₃ groups"}, {"frequency_cm-1": 174, "symmetry": "Bu (⊥ b)", "relative_intensity": 5, "raman_active": false, "kinetic_energy": "F 92%", "motion": "turns GeF₃ groups"}, {"frequency_cm-1": 217, "symmetry": "Bu (⊥ b)", "relative_intensity": 10, "raman_active": false, "kinetic_energy": "F 89%", "motion": "bends GeF₃ groups"}, {"frequency_cm-1": 235, "symmetry": "Au (∥ b)", "relative_intensity": 4, "raman_active": false, "kinetic_energy": "F 93%", "motion": "bends GeF₃ groups"}, {"frequency_cm-1": 242, "symmetry": "Ag", "relative_intensity": null, "raman_active": true, "kinetic_energy": "F 90%", "motion": "bends GeF₃ groups"}, {"frequency_cm-1": 246, "symmetry": "Bg", "relative_intensity": null, "raman_active": true, "kinetic_energy": "F 95%", "motion": "bends GeF₃ groups"}, {"frequency_cm-1": 272, "symmetry": "Bg", "relative_intensity": null, "raman_active": true, "kinetic_energy": "F 92%", "motion": "bends GeF₃ groups"}, {"frequency_cm-1": 275, "symmetry": "Ag", "relative_intensity": null, "raman_active": true, "kinetic_energy": "F 86%", "motion": "bends GeF₃ groups"}, {"frequency_cm-1": 276, "symmetry": "Bu (⊥ b)", "relative_intensity": 4, "raman_active": false, "kinetic_energy": "F 94%", "motion": "bends GeF₃ groups"}, {"frequency_cm-1": 283, "symmetry": "Au (∥ b)", "relative_intensity": 8, "raman_active": false, "kinetic_energy": "F 86%", "motion": "bends GeF₃ groups"}, {"frequency_cm-1": 300, "symmetry": "Bu (⊥ b)", "relative_intensity": 26, "raman_active": false, "kinetic_energy": "F 76%, Ge 23%", "motion": "bends GeF₃ groups"}, {"frequency_cm-1": 301, "symmetry": "Ag", "relative_intensity": null, "raman_active": true, "kinetic_energy": "F 79%, Ge 21%", "motion": "bends GeF₃ groups"}, {"frequency_cm-1": 312, "symmetry": "Au (∥ b)", "relative_intensity": 0, "raman_active": false, "kinetic_energy": "F 82%, Ge 18%", "motion": "bends GeF₃ groups"}, {"frequency_cm-1": 312, "symmetry": "Bg", "relative_intensity": null, "raman_active": true, "kinetic_energy": "F 81%, Ge 19%", "motion": "bends GeF₃ groups"}, {"frequency_cm-1": 408, "symmetry": "Bu (⊥ b)", "relative_intensity": 100, "raman_active": false, "kinetic_energy": "F 81%, Ge 19%", "motion": "stretches Ge–F antisymmetrically"}, {"frequency_cm-1": 419, "symmetry": "Au (∥ b)", "relative_intensity": 2, "raman_active": false, "kinetic_energy": "F 82%, Ge 18%", "motion": "stretches Ge–F antisymmetrically"}, {"frequency_cm-1": 441, "symmetry": "Bu (⊥ b)", "relative_intensity": 78, "raman_active": false, "kinetic_energy": "F 80%, Ge 20%", "motion": "stretches Ge–F antisymmetrically"}, {"frequency_cm-1": 444, "symmetry": "Ag", "relative_intensity": null, "raman_active": true, "kinetic_energy": "F 85%", "motion": "stretches Ge–F antisymmetrically"}, {"frequency_cm-1": 457, "symmetry": "Ag", "relative_intensity": null, "raman_active": true, "kinetic_energy": "F 82%, Ge 18%", "motion": "stretches Ge–F antisymmetrically"}, {"frequency_cm-1": 460, "symmetry": "Au (∥ b)", "relative_intensity": 47, "raman_active": false, "kinetic_energy": "F 82%, Ge 18%", "motion": "stretches Ge–F antisymmetrically"}, {"frequency_cm-1": 468, "symmetry": "Bg", "relative_intensity": null, "raman_active": true, "kinetic_energy": "F 81%, Ge 18%", "motion": "stretches Ge–F antisymmetrically"}, {"frequency_cm-1": 476, "symmetry": "Bg", "relative_intensity": null, "raman_active": true, "kinetic_energy": "F 79%, Ge 21%", "motion": "stretches Ge–F antisymmetrically"}, {"frequency_cm-1": 522, "symmetry": "Bu (⊥ b)", "relative_intensity": 19, "raman_active": false, "kinetic_energy": "F 80%, Ge 20%", "motion": "stretches Ge–F symmetrically"}, {"frequency_cm-1": 535, "symmetry": "Bg", "relative_intensity": null, "raman_active": true, "kinetic_energy": "F 80%, Ge 20%", "motion": "stretches Ge–F symmetrically"}, {"frequency_cm-1": 536, "symmetry": "Au (∥ b)", "relative_intensity": 42, "raman_active": false, "kinetic_energy": "F 79%, Ge 21%", "motion": "stretches Ge–F symmetrically"}, {"frequency_cm-1": 543, "symmetry": "Ag", "relative_intensity": null, "raman_active": true, "kinetic_energy": "F 82%, Ge 18%", "motion": "stretches Ge–F symmetrically"}]}, "ground_state": {"method": "r²SCAN", "program": "dft", "energy_above_hull_meV_per_atom": 60, "magnetic_order": "none"}, "notes_on_the_results": {"notes": ["The Born charges, as means over directions and each element's atoms, are 2.78 for Ba, 2.23 for Ge and −1.21 for F. A line's dipole needn't follow from the mean Born charges, since their principal values run from −2.14 to −0.60 for F."]}, "run_times": {"this_property": ["r²SCAN DFPT Γ-point phonons, permittivity and Born charges with their ground state (18 atoms, 32 k-points, further k-points of its own for the field's response): 37 s on 16 vCPUs (AMD EPYC)."]}}